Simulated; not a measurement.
{"material": "amorphous Ta₀.₆Hf₀.₄O₂.₃ on monolayer WS₂", "family": "amorphous insulators on monolayer channels", "design": {"channel": "WS2", "host": "Ta", "guest": "Hf", "share": 0.4, "nitrogen": 0}, "what": "one periodic stack of amorphous Ta₀.₆Hf₀.₄O₂.₃ and monolayer WS₂, with two interfaces", "formula": "Hf13Ta20W12H8O80S24", "method": "A stack is periodic, with one perfect trigonal prismatic sheet of 12 formula units between the two faces of a film of the insulator. The film was melted and quenched alone by the learned potential PET-MAD, with every mass set to 25 u, and four hydrogens on each face, which extra anions balance (two H₂O in an oxide). Restraints kept it within 21 Å, the anions apart, and each hydrogen on an anion near its face. That potential, with D3's dispersion, laid the sheet on the film and set the stack's height. Then r²SCAN+rVV10 relaxed its atoms for up to about eight steps at Γ, and r²SCAN at one other k-point lined up the sheet and the film's middle by the potentials at their atoms. The insulator's edges are medians over 6 cells of the glass alone, which PET-MAD quenched and r²SCAN relaxed. They are from PBE0 with 1/ε∞ of exact exchange, in one snapshot of PET-MAD's zero-point and 300 K vibrations. The sheet is cut from the 2H crystal, as r²SCAN+rVV10 relaxes that. Its edges are the free sheet's in HSE06, each moved as spin–orbit coupling moves r²SCAN's. The code is our DFT code, but for the crystal, the spin–orbit shifts and the glass's ε∞, which are VASP's.", "check_against_measurements": {"summary": "This method failed its check, against 20 barriers for holes by photoemission on MoS₂ and WS₂ of one or more layers. A change of insulator was 1.31 eV off (root mean square), where 0.5 was allowed and predicting no change gives 1.28. The values were 1.0 eV off, and the worst, one each of TiO₂ and ZnO, 2.5 eV. Three changes of channel on silica were 0.95 eV off, against 0.57. Six conduction edges by internal photoemission were from 0.4 eV too low to 1.4 eV too high. These figures are from before hydrogen was tethered to the anions in the melt. The channel's gap, which the barrier for electrons subtracts, is unchecked, as are the density, the permittivity and the bonds.", "properties": {}}, "caveats": ["The barriers rest on the dipoles of the film's faces, which the potential and the assumed amount of hydrogen set, and the standard errors leave that out. The potential feels no long-range field, and nothing keeps a film unpolarised. So a stack's barriers are for the film's middle, between faces whose own can differ by 2 eV. An insulator that is grown on a sheet may meet it quite differently, and its screening of the sheet's gap isn't included.", "A stack has a gap if r²SCAN gives it over 0.3 eV at its one k-point. The others are averaged in, and the mean is unsound if they are the majority.", "By our own rule, a cell is partly crystallised if its cations' strongest Bragg peak is over half a perfect crystal's. Glassy ones have 0.15 to 0.4 of it, and some lie between.", "The hybrid's gaps of these glasses can miss those of real films by about 2 eV either way. Silica's is 9.9 eV against a measured 8.9 (Afanas'ev and Stesmans, 2000).", "The quick quench leaves defects in some films, such as molecules of water, or silicon with under four anions."], "this_stack": {"electron_barrier_ev": 1.366, "hole_barrier_ev": 2.177, "r2scan_gap_at_one_k_point_ev": 2.504}, "mean_of_all_stacks": {"electron_barrier_ev": 1.111, "hole_barrier_ev": 2.431, "percent_with_a_gap": 100.0}, "partly_crystallised": false, "strongest_bragg_peak_of_the_cations": 0.334, "closest_pair_across_without_hydrogen": {"atoms": "S–O", "angstrom": 3.16}, "hydrogens_on_no_anion": 0, "oxygens_with_two_or_more_hydrogens": 1, "quench_ps": 13.8, "structure_from_learned_potential": {"lattice_angstrom": [[10.97, 0.0, 0.0], [-5.485, 9.5, 0.0], [0.0, 0.0, 27.717]], "sites_fractional": [["W", 0.1836, 0.6743, 0.0566], ["S", 0.8491, 0.3406, 0.9995], ["S", 0.8505, 0.3408, 0.1122], ["W", 0.3501, 0.0073, 0.0565], ["S", 0.0177, 0.6743, 1.0], ["S", 0.0163, 0.6742, 0.1125], ["W", 0.1836, 0.1741, 0.055], ["S", 0.8494, 0.8403, 0.9999], ["S", 0.8504, 0.8421, 0.1124], ["W", 0.35, 0.5074, 0.0563], ["S", 0.0159, 0.1741, 0.999], ["S", 0.0183, 0.1757, 0.1107], ["W", 0.5174, 0.8411, 0.0571], ["S", 0.1843, 0.5088, 0.9999], ["S", 0.1825, 0.5065, 0.1124], ["W", 0.5164, 0.3409, 0.0561], ["S", 0.184, 0.006, 0.9996], ["S", 0.1831, 0.0086, 0.1122], ["W", 0.6833, 0.6741, 0.0565], ["S", 0.3511, 0.3422, 0.9995], ["S", 0.3487, 0.3397, 0.112], ["W", 0.85, 0.0077, 0.0557], ["S", 0.517, 0.6748, 0.0005], ["S", 0.5166, 0.6733, 0.113], ["W", 0.6833, 0.1742, 0.0562], ["S", 0.3516, 0.8407, 0.0012], ["S", 0.3497, 0.8413, 0.1132], ["W", 0.8497, 0.5073, 0.0561], ["S", 0.5162, 0.1737, 0.0], ["S", 0.5168, 0.175, 0.1126], ["W", 0.0166, 0.8408, 0.0561], ["S", 0.683, 0.5078, 0.9999], ["S", 0.6829, 0.5071, 0.1125], ["W", 0.0165, 0.3413, 0.0555], ["S", 0.6824, 0.0071, 0.0001], ["S", 0.6853, 0.0092, 0.1127], ["O", 0.4516, 0.0948, 0.3939], ["O", 0.7775, 0.665, 0.8025], ["O", 0.4304, 0.5607, 0.5256], ["O", 0.4123, 0.8245, 0.8153], ["O", 0.2647, 0.9049, 0.3007], ["O", 0.0504, 0.0023, 0.2686], ["Hf", 0.2989, 0.4111, 0.4751], ["Ta", 0.9756, 0.2626, 0.521], ["O", 0.0392, 0.5277, 0.6192], ["O", 0.242, 0.3567, 0.3954], ["Hf", 0.4977, 0.9517, 0.7562], ["O", 0.8857, 0.241, 0.7893], ["O", 0.4496, 0.5297, 0.3183], ["O", 0.4771, 0.78, 0.7183], ["O", 0.0289, 0.9586, 0.4345], ["Hf", 0.6296, 0.5812, 0.5184], ["O", 0.2427, 0.3553, 0.7286], ["O", 0.8195, 0.2306, 0.4818], ["O", 0.9474, 0.7128, 0.5705], ["O", 0.2079, 0.6033, 0.7132], ["Ta", 0.2427, 0.8108, 0.8341], ["O", 0.1209, 0.9633, 0.5224], ["Ta", 0.6218, 0.4904, 0.7805], ["O", 0.7665, 0.8487, 0.4058], ["O", 0.6785, 0.3441, 0.428], ["Ta", 0.6182, 0.5039, 0.3327], ["O", 0.8604, 0.2451, 0.2875], ["O", 0.5554, 0.0815, 0.3019], ["O", 0.716, 0.5962, 0.3854], ["Ta", 0.9561, 0.6741, 0.7938], ["O", 0.8252, 0.7416, 0.4874], ["O", 0.0711, 0.2361, 0.4645], ["O", 0.0736, 0.8391, 0.8314], ["O", 0.7328, 0.1321, 0.3788], ["Ta", 0.9316, 0.1096, 0.6164], ["Ta", 0.8473, 0.4139, 0.4624], ["Hf", 0.9573, 0.125, 0.2788], ["O", 0.9364, 0.0682, 0.5444], ["Ta", 0.124, 0.9443, 0.3172], ["O", 0.1899, 0.56, 0.3473], ["O", 0.4571, 0.0325, 0.6949], ["O", 0.9713, 0.945, 0.6153], ["O", 0.0115, 0.749, 0.7352], ["O", 0.5978, 0.3552, 0.824], ["O", 0.1047, 0.6301, 0.8171], ["O", 0.5304, 0.8512, 0.3614], ["O", 0.9849, 0.795, 0.3506], ["O", 0.5047, 0.4439, 0.4628], ["O", 0.5661, 0.6255, 0.6802], ["O", 0.6163, 0.4199, 0.718], ["Hf", 0.34, 0.432, 0.5867], ["Ta", 0.7574, 0.2919, 0.8134], ["O", 0.154, 0.3056, 0.291], ["O", 0.9791, 0.6293, 0.4406], ["O", 0.7081, 0.6422, 0.2826], ["O", 0.1981, 0.0288, 0.6828], ["O", 0.7762, 0.9448, 0.3013], ["Ta", 0.3227, 0.9679, 0.647], ["O", 0.8056, 0.6518, 0.6557], ["O", 0.2826, 0.1983, 0.4527], ["O", 0.9621, 0.1095, 0.3641], ["Ta", 0.2063, 0.6455, 0.6495], ["O", 0.702, 0.989, 0.7415], ["O", 0.2647, 0.8418, 0.9013], ["Hf", 0.2166, 0.2223, 0.6787], ["O", 0.9226, 0.1162, 0.2099], ["O", 0.4587, 0.1397, 0.4894], ["Ta", 0.1384, 0.6033, 0.4105], ["Ta", 0.7289, 0.955, 0.3648], ["O", 0.0271, 0.0556, 0.7936], ["Ta", 0.6264, 0.4824, 0.651], ["Hf", 0.3762, 0.5585, 0.7177], ["O", 0.3549, 0.0733, 0.5898], ["O", 0.4824, 0.538, 0.7762], ["O", 0.904, 0.2499, 0.5875], ["O", 0.7038, 0.395, 0.3164], ["Ta", 0.3065, 0.1102, 0.5262], ["Ta", 0.9151, 0.856, 0.5464], ["O", 0.4733, 0.3404, 0.368], ["O", 0.3144, 0.5513, 0.6384], ["O", 0.3026, 0.947, 0.778], ["O", 0.9732, 0.4539, 0.5212], ["Ta", 0.7163, 0.2281, 0.3248], ["O", 0.7452, 0.9843, 0.6359], ["O", 0.4946, 0.453, 0.2136], ["O", 0.7254, 0.7697, 0.5613], ["O", 0.6011, 0.1277, 0.7949], ["Hf", 0.8831, 0.509, 0.5757], ["O", 0.1504, 0.2466, 0.6145], ["Ta", 0.2616, 0.4392, 0.3357], ["O", 0.8575, 0.8867, 0.7137], ["Ta", 0.0992, 0.1342, 0.4102], ["O", 0.3628, 0.8257, 0.6257], ["O", 0.3284, 0.2846, 0.5383], ["O", 0.5627, 0.5027, 0.5861], ["O", 0.2036, 0.0971, 0.3588], ["O", 0.1401, 0.7917, 0.6536], ["O", 0.8383, 0.4707, 0.781], ["O", 0.2469, 0.5617, 0.4497], ["Hf", 0.6687, 0.8397, 0.6876], ["Ta", 0.4766, 0.2551, 0.4271], ["Hf", 0.9755, 0.8272, 0.6731], ["O", 0.7937, 0.3046, 0.8802], ["O", 0.966, 0.4153, 0.4109], ["O", 0.7513, 0.4773, 0.5149], ["Hf", 0.4058, 0.9329, 0.3531], ["O", 0.9941, 0.1561, 0.6862], ["Hf", 0.9107, 0.0951, 0.7527], ["O", 0.7182, 0.3982, 0.6204], ["O", 0.2443, 0.7961, 0.3955], ["O", 0.4069, 0.3511, 0.6497], ["Hf", 0.8911, 0.7557, 0.4174], ["O", 0.1722, 0.3938, 0.5366], ["H", 0.567, 0.5359, 0.2298], ["H", 0.4076, 0.436, 0.2278], ["H", 0.7293, 0.7392, 0.2809], ["H", 0.9493, 0.0611, 0.1903], ["H", 0.0413, 0.986, 0.8103], ["H", 0.7382, 0.3153, 0.905], ["H", 0.246, 0.9808, 0.763], ["H", 0.1954, 0.8457, 0.9215]]}, "structure_after_r2scan": {"lattice_angstrom": [[10.97, 0.0, 0.0], [-5.485, 9.5, 0.0], [0.0, 0.0, 27.717]], "sites_fractional": [["W", 0.2551, 0.6767, 0.0557], ["S", 0.9218, 0.3434, 0.9991], ["S", 0.9216, 0.3429, 0.1126], ["W", 0.4221, 0.0095, 0.0556], ["S", 0.0878, 0.676, 0.9992], ["S", 0.0882, 0.6763, 0.1125], ["W", 0.2554, 0.1771, 0.0554], ["S", 0.9215, 0.8429, 0.999], ["S", 0.9213, 0.8432, 0.1124], ["W", 0.4215, 0.5098, 0.0556], ["S", 0.0882, 0.1769, 0.9989], ["S", 0.0894, 0.1768, 0.1118], ["W", 0.5882, 0.8431, 0.0555], ["S", 0.2549, 0.5101, 0.9991], ["S", 0.2549, 0.5099, 0.1123], ["W", 0.5883, 0.3433, 0.0556], ["S", 0.2546, 0.0098, 0.9996], ["S", 0.2553, 0.0101, 0.1121], ["W", 0.7549, 0.6765, 0.0557], ["S", 0.422, 0.3437, 0.9989], ["S", 0.4215, 0.3432, 0.1123], ["W", 0.9215, 0.0098, 0.0555], ["S", 0.5883, 0.6763, 0.999], ["S", 0.5882, 0.6765, 0.1122], ["W", 0.7554, 0.1767, 0.0557], ["S", 0.4216, 0.8427, 0.999], ["S", 0.4219, 0.8433, 0.1123], ["W", 0.9215, 0.5095, 0.0558], ["S", 0.5888, 0.1768, 0.999], ["S", 0.5884, 0.1765, 0.1122], ["W", 0.0877, 0.8427, 0.0559], ["S", 0.7552, 0.5099, 0.9991], ["S", 0.7548, 0.5097, 0.1124], ["W", 0.0882, 0.3434, 0.0557], ["S", 0.7549, 0.0099, 0.9989], ["S", 0.7543, 0.0095, 0.1121], ["O", 0.4052, 0.0714, 0.4041], ["O", 0.748, 0.6665, 0.8034], ["O", 0.4047, 0.5617, 0.5221], ["O", 0.3782, 0.8221, 0.8135], ["O", 0.2654, 0.9259, 0.2993], ["O", 0.0349, 0.0031, 0.2706], ["Hf", 0.2718, 0.4066, 0.4731], ["Ta", 0.9527, 0.2618, 0.5193], ["O", 0.009, 0.5242, 0.6186], ["O", 0.2236, 0.3486, 0.3952], ["Hf", 0.4678, 0.949, 0.7554], ["O", 0.8548, 0.2423, 0.7859], ["O", 0.4395, 0.535, 0.3233], ["O", 0.4482, 0.7781, 0.7174], ["O", 0.9995, 0.9532, 0.4364], ["Hf", 0.6029, 0.5817, 0.5159], ["O", 0.2116, 0.3545, 0.726], ["O", 0.8042, 0.2374, 0.4784], ["O", 0.9207, 0.7079, 0.5679], ["O", 0.1795, 0.601, 0.7123], ["Ta", 0.2158, 0.8211, 0.8349], ["O", 0.1009, 0.9594, 0.523], ["Ta", 0.5975, 0.4907, 0.7789], ["O", 0.7453, 0.8382, 0.3991], ["O", 0.6526, 0.3224, 0.4245], ["Ta", 0.6082, 0.4987, 0.3323], ["O", 0.8698, 0.2594, 0.3031], ["O", 0.5735, 0.1262, 0.3239], ["O", 0.6912, 0.5836, 0.3892], ["Ta", 0.9276, 0.6788, 0.7948], ["O", 0.8005, 0.7363, 0.4847], ["O", 0.0485, 0.233, 0.4634], ["O", 0.0473, 0.8495, 0.8295], ["O", 0.7311, 0.1163, 0.3909], ["Ta", 0.9037, 0.1062, 0.6143], ["Ta", 0.8209, 0.417, 0.4611], ["Hf", 0.9466, 0.1319, 0.279], ["O", 0.9138, 0.0677, 0.5423], ["Ta", 0.1117, 0.944, 0.3176], ["O", 0.1609, 0.5424, 0.3428], ["O", 0.4275, 0.0303, 0.6946], ["O", 0.944, 0.9429, 0.6131], ["O", 0.9782, 0.7446, 0.7347], ["O", 0.5642, 0.3501, 0.8212], ["O", 0.0734, 0.637, 0.8219], ["O", 0.5111, 0.8517, 0.3569], ["O", 0.9766, 0.7896, 0.3512], ["O", 0.4763, 0.4375, 0.4614], ["O", 0.5393, 0.6279, 0.6775], ["O", 0.5958, 0.4248, 0.7157], ["Hf", 0.3135, 0.4368, 0.5843], ["Ta", 0.7265, 0.2895, 0.813], ["O", 0.1558, 0.2992, 0.2898], ["O", 0.9566, 0.6211, 0.4392], ["O", 0.704, 0.6519, 0.2874], ["O", 0.1674, 0.028, 0.682], ["O", 0.7597, 0.9552, 0.2962], ["Ta", 0.294, 0.967, 0.6464], ["O", 0.7785, 0.6559, 0.6533], ["O", 0.257, 0.1893, 0.4539], ["O", 0.9487, 0.0996, 0.3613], ["Ta", 0.1758, 0.6446, 0.6488], ["O", 0.6725, 0.9895, 0.7401], ["O", 0.2602, 0.8742, 0.8996], ["Hf", 0.1893, 0.2229, 0.6761], ["O", 0.923, 0.1509, 0.2102], ["O", 0.4473, 0.1567, 0.4939], ["Ta", 0.1109, 0.5986, 0.4028], ["Ta", 0.7095, 0.9519, 0.361], ["O", 0.9945, 0.0581, 0.7933], ["Ta", 0.6007, 0.4852, 0.6488], ["Hf", 0.3489, 0.5566, 0.715], ["O", 0.33, 0.0804, 0.5915], ["O", 0.4564, 0.5355, 0.773], ["O", 0.8743, 0.2451, 0.5847], ["O", 0.7235, 0.4172, 0.3234], ["Ta", 0.285, 0.1138, 0.5263], ["Ta", 0.8928, 0.8537, 0.5432], ["O", 0.459, 0.3287, 0.3656], ["O", 0.2881, 0.555, 0.6365], ["O", 0.2752, 0.9507, 0.7775], ["O", 0.949, 0.4553, 0.519], ["Ta", 0.7509, 0.2669, 0.3473], ["O", 0.7172, 0.9833, 0.634], ["O", 0.5132, 0.3876, 0.2575], ["O", 0.7024, 0.7703, 0.5581], ["O", 0.5718, 0.1249, 0.7946], ["Hf", 0.8575, 0.5057, 0.5735], ["O", 0.1227, 0.2498, 0.6128], ["Ta", 0.2498, 0.4346, 0.3354], ["O", 0.8282, 0.8866, 0.7129], ["Ta", 0.0771, 0.1271, 0.4101], ["O", 0.3321, 0.8245, 0.6245], ["O", 0.2972, 0.2847, 0.5381], ["O", 0.5357, 0.5045, 0.5836], ["O", 0.1877, 0.0902, 0.3614], ["O", 0.1103, 0.7902, 0.6532], ["O", 0.8081, 0.4731, 0.7827], ["O", 0.2055, 0.547, 0.4447], ["Hf", 0.6407, 0.8408, 0.6862], ["Ta", 0.4495, 0.2478, 0.4267], ["Hf", 0.9484, 0.8288, 0.6726], ["O", 0.7629, 0.2979, 0.8796], ["O", 0.9124, 0.4082, 0.3973], ["O", 0.7231, 0.4722, 0.5111], ["Hf", 0.4034, 0.9515, 0.352], ["O", 0.9662, 0.1531, 0.684], ["Hf", 0.8807, 0.0958, 0.7504], ["O", 0.6913, 0.4001, 0.6179], ["O", 0.2253, 0.7862, 0.3899], ["O", 0.3804, 0.3568, 0.6488], ["Hf", 0.8674, 0.7507, 0.4144], ["O", 0.1469, 0.3992, 0.5345], ["H", 0.5667, 0.4719, 0.2384], ["H", 0.4157, 0.3601, 0.2526], ["H", 0.7152, 0.7449, 0.2834], ["H", 0.949, 0.1065, 0.1856], ["H", 0.0099, 0.9897, 0.8105], ["H", 0.6963, 0.2601, 0.9059], ["H", 0.22, 0.9873, 0.763], ["H", 0.2305, 0.9173, 0.9238]]}, "definitions": "The barrier for holes is the channel's valence edge less the insulator's, and that for electrons is the insulator's conduction edge less the channel's. By our own rule, the glass's valence edge passes over one filled level for every 20 anions, which in oxides usually puts it 0.2 to 0.7 eV under the highest, and with nitrogen can put it further. Its conduction edge passes over up to as many empty levels that are spread over fewer than ten atoms.", "run_times": ["r²SCAN and HSE06 on the channel in our DFT code, 2 runs (3 to 12 atoms): 22 to 28 s each on 16 vCPUs (AMD EPYC, Intel Xeon).", "melt, quench and vibrations of the glass with PET-MAD, 6 runs (99 atoms): 2,014 to 2,420 s each on 4 vCPUs (AMD EPYC).", "r²SCAN relaxation of the glass in our DFT code, 6 runs (99 atoms): 110 to 450 s each on 16 vCPUs (AMD EPYC, Intel Xeon).", "levels of the glass in our DFT code, once with HSE06 and twice with dielectric-dependent PBE0, 6 runs (99 atoms): 310 to 580 s each on 16 vCPUs (AMD EPYC, Intel Xeon).", "melt and quench of the film with PET-MAD, 16 runs (121 atoms): 1,759 to 2,041 s each on 4 vCPUs (AMD EPYC).", "relaxation of the sheet on the film with PET-MAD and D3, 16 runs (157 atoms): 430 to 992 s each on 4 vCPUs (AMD EPYC).", "r²SCAN+rVV10 relaxation of the stack in our DFT code, 16 runs (157 atoms): 80 to 158 s each on 16 vCPUs (AMD EPYC, Intel Xeon)."]}